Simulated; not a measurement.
{"formula": "Ag2HgI4", "space_group": "I-4", "property": "spin–orbit splittings at the band edges", "method": {"name": "r²SCAN with spin–orbit coupling", "program": "dft", "known_error": "In our tests on 11 semiconductors with no atom heavier than tellurium, r²SCAN's split-off energies were typically 5% under the measured ones (in Carrier and Wei, arXiv:cond-mat/0403409), while its gaps are usually too narrow, and its spin splittings have had only one test against measurement (Sakano et al., arXiv:1205.3005)."}, "notes": ["The bands, and so the gap, were made self-consistent with spin–orbit coupling, with no atom moved.", "The remaining notes are on the crystal's structure and ground state.", "r²SCAN+rVV10 puts Cu's and Ag's filled d levels too high, so such a compound's gap is typically 1 to 2 eV too narrow, and can close.", "With spin–orbit coupling a gap in r²SCAN+rVV10 is usually too narrow, so it needn't be nearer the real one than the gap without."], "values": {"r²SCAN_gap_without_the_coupling_eV": 1.58, "r²SCAN_gap_with_the_coupling_eV": 1.34, "valence_top_at": "Γ", "conduction_bottom_at": "Γ", "valence_split_off_energy_eV": 0.72, "valence_spin_splitting_meV": 0, "valence_spin_splitting_coefficient_α_eV_Å": 0.07, "conduction_spin_splitting_meV": 0, "conduction_spin_splitting_coefficient_α_eV_Å": 0.14}, "measured": ["Measured on Ag2HgI4 (I-4): band gap 2.45 eV (nanostructure, diffuse reflectance)."], "structure": {"cell": {"a": 6.344, "c": 12.636}, "sites": [["Ag", "2a", 0, 0, 0], ["Ag", "2c", 0, 0.5, 0.25], ["Hg", "2b", 0, 0, 0.5], ["I", "8g", 0.23, 0.2703, 0.635]], "relaxed_in": "r²SCAN+rVV10", "starting_structure": "a measured one from the Crystallography Open Database"}, "ground_state": {"method": "r²SCAN+rVV10", "program": "dft", "energy_above_hull_meV_per_atom": 5, "magnetic_order": "none"}, "notes_on_the_results": {"notes": ["Without the coupling, the valence edge at Γ has three levels within 67 meV. With it, the second pair of levels there lies 47 meV lower than the first, and the third 749 meV lower. That fits one threefold level which the crystal field has split, with a split-off energy of 724 meV, though the levels' orbitals weren't examined.", "Without the coupling, the conduction edge isn't a threefold level that lies clear of the other bands, so it gets no split-off energy.", "Spins at the valence edge: the band's two branches lie within 1 meV of each other. Near Γ they part by 2αk, with a linear coefficient α of 0.07 eV Å across [0 0 1] and next to nothing along it. The two branches carry next to no spin.", "Spins at the conduction edge: the band's two branches lie within 1 meV of each other. Near Γ they part by 2αk, with a linear coefficient α of 0.14 eV Å across [0 0 1] and next to nothing along it. The spins turn the opposite way to k as k goes round the point, in Dresselhaus's pattern. Their component along any one axis makes up at most 50% of their squared length, with each direction of k weighted by its splitting squared. Rashba's pattern makes up 0% of the spins' squared length, with the same weights."]}, "run_times": {"this_property": ["r²SCAN single point, 2 runs (7 atoms): 9 s (36 k-points) and 15 s (144 k-points) on 4 vCPUs (AMD EPYC).", "r²SCAN single point with band energies, 2 runs (7 atoms, 36 k-points): 9 s (bands at 3 k-points) and 19 s (bands at 49 k-points) on 4 vCPUs (AMD EPYC).", "r²SCAN+SOC single point with band energies (7 atoms, 36 k-points, with a search for the band edges over many further k-points): 27 s on 16 vCPUs (AMD EPYC).", "Together these used 11 vCPU-minutes."]}}